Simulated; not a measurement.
{"formula": "Ge(TeO3)2", "space_group": "P2_1/c", "property": "quasiparticle band gap", "method": {"name": "G₀W₀ from r²SCAN, without phonons or spin–orbit coupling, but for the values that name the coupling", "program": "dft", "known_error": "In our tests on 25 oxides such as SnO₂, CaO and LaAlO₃, G₀W₀ from r²SCAN missed 12 measured band gaps by 0.4 eV on average, either way, and lay 0.3 above 13 edges of absorption."}, "notes": ["For the gap with spin–orbit coupling, each band edge is moved as the coupling moves it in r²SCAN.", "Excitons absorb light below this gap: by some tens of meV in a covalent semiconductor, by up to several tenths of an eV in an oxide, and by 1 to 4 eV where molecular ions or separate groups, such as NO₂⁻ or VO₄³⁻, hold them.", "The DFT code gives the quasiparticle levels, and our own scripts extrapolate them in plane waves and k-points and interpolate them onto a denser mesh of k-points.", "Coordinates of k are in the reciprocal axes of the conventional cell."], "values": {"band_gap_eV": 6.25, "gap_type": "indirect, but nearly direct", "valence_top_at": "near k = (0, 0.3, 0)", "conduction_bottom_at": "near k = (0.21, 0.03, −0.04)", "least_direct_gap_eV": 6.3, "least_direct_gap_at": "near k = (0.14, 0.29, −0.07)", "numerical_error_eV": 0.08, "quasiparticle_weight_at_valence_top": 0.78, "quasiparticle_weight_at_conduction_bottom": 0.82, "gap_between_the_same_states_in_r²SCAN_eV": 4.48, "gap_between_the_same_states_with_bare_exchange_eV": 13.0, "band_gap_with_spin_orbit_eV": 6.14, "gap_type_with_spin_orbit": "indirect", "conduction_bottom_with_spin_orbit_at": "zone-boundary point k = (0.5, 0, 0)", "least_direct_gap_with_spin_orbit_eV": 6.23}, "structure": {"cell": {"a": 5.249, "b": 7.129, "c": 8.955, "beta": 124.51}, "sites": [["Ge", "2a", 0, 0, 0], ["Te", "4e", 0.3, 0.1565, 0.7804], ["O", "4e", 0.1867, 0.0877, 0.2383], ["O", "4e", 0.2742, 0.7076, 0.588], ["O", "4e", 0.2882, 0.1477, 0.9887]], "relaxed_in": "r²SCAN", "starting_structure": "a measured one from the Crystallography Open Database"}, "ground_state": {"method": "r²SCAN", "program": "dft", "energy_above_hull_meV_per_atom": 0, "band_gap_eV": 4.48, "band_gap_with_spin_orbit_eV": 4.39, "magnetic_order": "none"}, "notes_on_the_results": {"notes": ["Other k-points, in another valley or along a flat band, lie so near an edge in energy that whether the gap is direct is too close to tell. Taken at face value, the conduction band is 0.02 eV higher at a point near k = (0.17, 0.33, −0.1) than at a point near k = (0.21, 0.03, −0.04).", "On 24 k-points, with the screening and the empty bands cut off at 100 eV, G₀W₀'s gap is an unconverged 5.95 eV. Extrapolating the mesh, from 12 and 24 points, changes that by −0.01 eV. Extrapolating the basis, by runs with harder PAW files and cutoffs of up to 260 eV on a coarser mesh, and by a remainder that is fitted to higher cutoffs in small cells, changes it by +0.31 eV. An edge lies between the mesh's points, where the correction is interpolated. The numerical error is about ±0.08 eV, mostly from the basis."]}, "run_times": {"this_property": ["G₀W₀@r²SCAN quasiparticle energies with their ground state, 4 runs (18 atoms): from 14 s (2 k-points, 709 bands, 100 eV screening cutoff) to 63 s (2 k-points, 1,411 bands, 165 eV screening cutoff) on 4 vCPUs (AMD EPYC), summing to 2.6 min.", "G₀W₀@r²SCAN quasiparticle energies with their ground state, 2 runs (18 atoms): 26 s (24 k-points, 709 bands, 100 eV screening cutoff) and 52 s (2 k-points, 2,711 bands, 260 eV screening cutoff) on 16 vCPUs (AMD EPYC).", "r²SCAN single point with band energies, 2 runs (18 atoms, 36 k-points): 10 s (bands at 3 k-points) and 12 s (bands at 11 k-points) on 4 vCPUs (AMD EPYC).", "r²SCAN+SOC single point with band energies (18 atoms, 36 k-points, with a search for the band edges over many further k-points): 17 s on 16 vCPUs (AMD EPYC).", "Together these used 37 vCPU-minutes."]}}